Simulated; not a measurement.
{"formula": "Sr3PtO6", "space_group": "R-3", "property": "a calculation that gave no result", "of": {"calculation": "the electrons' response", "settings": {"functional": "hse06"}}, "method": {"name": "the electrons' response in HSE06, for the crystal as relaxed in r²SCAN", "program": "dft"}, "notes": ["The remaining notes are on the crystal's structure and ground state.", "Without a U, r²SCAN can turn an insulating oxide or halide with moments into a metal.", "The magnetic orders were compared without spin–orbit coupling, which is strong on Pt, and can change which is lowest.", "r²SCAN can give a metal moments that are too large, or that the real one lacks, and can choose the wrong order."], "caution": "The crystal's structure or ground state is in some doubt; see the notes after the results.", "structure": {"cell": {"a": 9.88, "c": 11.34}, "sites": [["Sr", "18f", 0.0409, 0.2696, 0.2014], ["Pt", "3a", 0, 0, 0], ["Pt", "3b", 0, 0, 0.5], ["O", "18f", 0.0266, 0.175, 0.9006], ["O", "18f", 0.0264, 0.1779, 0.405]], "relaxed_in": "r²SCAN", "starting_structure": "a calculated one from the Alexandria database"}, "ground_state": {"method": "r²SCAN", "program": "dft", "energy_above_hull_meV_per_atom": 63, "magnetic_order": "ferromagnetic"}, "notes_on_the_results": {"notes": ["The electrons, or their response, did not reach self-consistency.", "The remaining notes are on the crystal's structure and ground state.", "By the formula's charges, its Pt has four 5d electrons, and in an octahedron spin–orbit coupling usually leaves such an ion with no moment (J = 0). So the real crystal may well have no moments on Pt, and no order of them. In our tests K₂OsBr₆ and Ba₂YIrO₆ kept their moments even with the coupling, though both are really non-magnetic (Warzanowski et al., doi:10.1103/PhysRevB.108.125120, 2023; and Hammerath et al., arXiv:1707.06027, 2017)."]}, "run_times": {"this_calculation": ["HSE06 single point (20 atoms, 32 k-points, spin-polarised): 4.8 min on 16 vCPUs (Intel Xeon).", "HSE06 DFPT permittivity and Born charges with their ground state, with its SCF unconverged, 2 runs (20 atoms, 32 k-points, spin-polarised): 3.2 to 6.6 h each on 32 vCPUs (Intel Xeon).", "Together these used 314 vCPU-hours."]}}